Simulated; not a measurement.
{"formula": "LaPd6Sb4", "space_group": "P-6m2", "property": "electric field gradients and quadrupole couplings", "method": {"name": "r²SCAN", "program": "our DFT code", "known_error": "In our tests on 74 crystals, 83 quadrupole couplings of various elements lay typically 10% from the measured ones, and within 25% four times in five, though small ones can be far off."}, "notes": ["The gradients are for atoms at rest. Vzz is the tensor's principal value of largest size. A coupling is the size of eQVzz/h, for the isotope's tabulated quadrupole moment Q (Stone, IAEA, INDC(NDS)-0833, 2021). A site's number counts its element's sites in the structure's order.", "Spin–orbit coupling is left out, which can move the gradients at and beside Sb. In our tests it moved some heavy elements' by next to nothing, and Bi's in Bi₂Se₃ by over half."], "caution": "Some of these results are doubtful; see the notes after them.", "structure": {"cell": {"a": 7.671, "c": 4.284}, "sites": [["La", "1a", 0, 0, 0], ["Pd", "3j", 0.5394, 0.4606, 0], ["Pd", "3k", 0.2042, 0.7958, 0.5], ["Sb", "1c", "1/3", "2/3", 0], ["Sb", "3k", 0.8098, 0.1902, 0.5]], "relaxed_in": "r²SCAN", "starting_structure": "a calculated one from the Alexandria database"}, "values": {"sites": {"La": {"Vzz_1e21_V_per_m2": -5.54, "asymmetry": 0.0, "isotope": "139La", "quadrupole_coupling_size_MHz": 27.6, "highest_NQR_line_MHz": 5.91}, "Pd1": {"Vzz_1e21_V_per_m2": 4.62, "asymmetry": 0.54, "isotope": "105Pd", "quadrupole_coupling_size_MHz": 73.7, "highest_NQR_line_MHz": 21.1}, "Pd2": {"Vzz_1e21_V_per_m2": 2.26, "asymmetry": 0.69, "isotope": "105Pd", "quadrupole_coupling_size_MHz": 36.1, "highest_NQR_line_MHz": 10.0}, "Sb1": {"Vzz_1e21_V_per_m2": -5.27, "asymmetry": 0.0, "Vzz_axis": "along c", "isotope": "121Sb", "quadrupole_coupling_size_MHz": 69.2, "highest_NQR_line_MHz": 20.8}, "Sb2": {"Vzz_1e21_V_per_m2": 4.81, "asymmetry": 0.86, "Vzz_axis": "at right angles to c", "isotope": "121Sb", "quadrupole_coupling_size_MHz": 63.2, "highest_NQR_line_MHz": 17.1}}}, "ground_state": {"method": "r²SCAN", "program": "our DFT code", "energy_above_hull_meV_per_atom": 49, "magnetic_order": "none"}, "notes_on_the_results": {"notes": ["At Sb2, a coarser mesh of k-points changes the gradient by 7%.", "By Löwdin's projections, Sb1's p orbital along the axis of Vzz holds 1.21 electrons, and the two across it 1.16 each on average; Sb2's p orbital along the axis of Vzz holds 1.08 electrons, and the two across it 1.17 each on average. These counts move charge from anions to cations, so they compare only between sites with like neighbours, and to about 0.03 electron. In our tests an imbalance of under 0.2 electron followed the gradient poorly.", "The gradient at Pd1 and Pd2 is what is left of large parts that cancel. In our repeats of gradients over 0.3 × 10²¹ V/m² that passed our other checks, our DFT code's and VASP's sizes differed by over a quarter at 3 of 36 sites of Pd and 12 of 55 of Pt.", "At La, Pd1 and Pd2, a coarser mesh of k-points may change the gradient by up to a quarter, or by 0.04 × 10²¹ V/m² where it is small.", "Where the asymmetry is near 1, Vzz's sign and axis say little."]}, "run_times": {"this_property": ["Our DFT code, r²SCAN single point with electric field gradients (11 atoms, 1,215 k-points): 23 s on 16 vCPUs (AMD EPYC).", "Our DFT code, r²SCAN single point with electric field gradients (11 atoms, 588 k-points): 36 s on 4 vCPUs (AMD EPYC).", "Our DFT code, r²SCAN single point (11 atoms, 588 k-points): 65 s on 4 vCPUs (AMD EPYC).", "Together these used 13 vCPU-minutes."]}}